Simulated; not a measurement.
{"formula": "Bi6MgO7(PO4)2", "space_group": "C2", "property": "spin–orbit splittings at the band edges", "method": {"name": "r²SCAN with spin–orbit coupling", "program": "dft", "known_error": "In our tests on 11 semiconductors with no atom heavier than tellurium, r²SCAN's split-off energies were typically 5% under the measured ones (in Carrier and Wei, arXiv:cond-mat/0403409), while its gaps are usually too narrow, and its spin splittings have had only one test against measurement (Sakano et al., arXiv:1205.3005)."}, "notes": ["The bands, and so the gap, were made self-consistent with spin–orbit coupling, with no atom moved.", "Coordinates of k are in the reciprocal axes of the conventional cell.", "The remaining notes are on the crystal's structure and ground state.", "With spin–orbit coupling a gap in r²SCAN is usually too narrow, so it needn't be nearer the real one than the gap without."], "caution": "The crystal's structure or ground state is in some doubt; see the notes after the results.", "values": {"r²SCAN_gap_without_the_coupling_eV": 3.43, "r²SCAN_gap_with_the_coupling_eV": 3.04, "valence_top_at": "near k = (0.08, 0, −0.5)", "conduction_bottom_at": "near k = (0.25, 0, −0.54)", "valence_spin_splitting_meV": 2, "valence_spin_splitting_coefficient_α_eV_Å": "under 0.05", "conduction_spin_splitting_meV": 27, "conduction_spin_splitting_coefficient_α_eV_Å": 0.15}, "structure": {"cell": {"a": 15.386, "b": 5.468, "c": 16.961, "beta": 104.05}, "sites": [["Bi", "4c", 0.0273, 0, 0.7416], ["Bi", "4c", 0.0306, 0.4316, 0.407], ["Bi", "4c", 0.068, 0.433, 0.9214], ["Bi", "4c", 0.0977, 0.9321, 0.0868], ["Bi", "4c", 0.1474, 0.4662, 0.2397], ["Bi", "4c", 0.21, 0.9065, 0.3896], ["Mg", "4c", 0.1831, 0.4687, 0.7588], ["P", "4c", 0.1374, 0.8426, 0.5857], ["P", "4c", 0.2133, 0.959, 0.893], ["O", "2a", 0, 0.2075, 0], ["O", "2a", 0, 0.713, 0], ["O", "4c", 0.0213, 0.1712, 0.1601], ["O", "4c", 0.0371, 0.6647, 0.1598], ["O", "4c", 0.0403, 0.8199, 0.5969], ["O", "4c", 0.0623, 0.363, 0.7053], ["O", "4c", 0.0957, 0.1501, 0.3394], ["O", "4c", 0.1031, 0.6349, 0.3404], ["O", "4c", 0.1486, 0.6929, 0.5117], ["O", "4c", 0.1611, 0.1106, 0.5778], ["O", "4c", 0.1718, 0.9642, 0.9659], ["O", "4c", 0.1695, 0.1724, 0.835], ["O", "4c", 0.1836, 0.4923, 0.0872], ["O", "4c", 0.189, 0.7166, 0.8448], ["O", "4c", 0.2081, 0.83, 0.262], ["O", "4c", 0.2003, 0.7231, 0.6633]], "relaxed_in": "r²SCAN", "starting_structure": "a guess, made by putting other elements into another crystal's structure, and relaxing or resizing it with learned potentials"}, "ground_state": {"method": "r²SCAN", "program": "dft", "energy_above_hull_meV_per_atom": 0, "magnetic_order": "none"}, "notes_on_the_results": {"notes": ["Without the coupling, neither edge is a threefold level that lies clear of the other bands, so no split-off energy is given.", "Spins at the valence edge: the band's two branches lie 2.5 meV apart. The edge lies 0.035 Å⁻¹ from the zone-boundary point k = (0, 0, 0.5), where time reversal makes them meet, and under 1 meV higher than the band there. Near that point they have no splitting that is linear in k, or one with a coefficient under 0.05 eV Å. The fit gives about 0.049, which is too small to be resolved here.", "Spins at the conduction edge: the band's two branches lie 27 meV apart. The edge lies 0.103 Å⁻¹ from the zone-boundary point k = (0, 0, 0.5), where time reversal makes them meet, and 8.1 meV lower than the band there. Near that point they part by 2αk, with a linear coefficient α of 0.15 eV Å roughly along [3 0 1], 0.11 along [0 1 0], and next to nothing at right angles to both. The spins point towards the point or away from it, in a radial pattern, one way where k lies roughly along [1 0 0] and the other way where it lies across that. Their component along any one axis makes up at most 58% of their squared length, with each direction of k weighted by its splitting squared. Rashba's pattern makes up 2% of the spins' squared length, with the same weights.", "The remaining notes are on the crystal's structure and ground state.", "The ground state's band edges weren't searched for again with spin–orbit coupling, so its gap with that may be too wide.", "Without spin–orbit coupling, a wide gap in r²SCAN of an oxide of Bi is typically within about 10% of the measured edge of absorption."]}, "run_times": {"this_property": ["r²SCAN+SOC single point with band energies (48 atoms, 25 k-points, with a search for the band edges over many further k-points): 5.7 min on 16 vCPUs (AMD EPYC)."]}}